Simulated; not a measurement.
{"formula": "C10H15N5O4", "space_group": "P2_1", "property": "Bader charges", "method": {"name": "r²SCAN+rVV10, with Bader's analysis of the density", "program": "our DFT code", "known_error": "In our tests on over 100 crystals, our DFT code's and VASP's mean charges of an element differed by 0.01 e in the median, and by about 0.3 e at most, in perchlorates, where our DFT code's match a calculation with all the electrons."}, "notes": ["Sites are numbered by element in the order of the structure's list, and are given only where an element's atoms differ by 0.05 e or more.", "A Bader charge is not an oxidation state: in a salt it's usually smaller, and in an alloy it also counts how the atoms share the space.", "Our own script averages the atoms' charges, and gives any maximum of the density on a bond between two like atoms of a non-metal or metalloid to those atoms.", "The remaining notes are on the crystal's structure and ground state.", "In a crystal of molecules, the gap in r²SCAN+rVV10 was typically 35 to 45% narrower than by G₀W₀ in our tests."], "structure": {"cell": {"a": 4.603, "b": 7.717, "c": 15.845, "beta": 97.08}, "sites": [["C", "2a", 0.0157, 0, 0.1476], ["C", "2a", 0.0587, 0.1616, 0.3548], ["C", "2a", 0.0557, 0.3887, 0.6695], ["C", "2a", 0.0773, 0.4063, 0.1556], ["C", "2a", 0.137, 0.1144, 0.0825], ["C", "2a", 0.1906, 0.4538, 0.6022], ["C", "2a", 0.2449, 0.0182, 0.2257], ["C", "2a", 0.2575, 0.1301, 0.6608], ["C", "2a", 0.2809, 0.2597, 0.1385], ["C", "2a", 0.374, 0.3383, 0.5641], ["H", "2a", 0.0183, 0.3665, 0.8737], ["H", "2a", 0.0282, 0.9568, 0.9054], ["H", "2a", 0.0336, 0.6635, 0.9661], ["H", "2a", 0.0947, 0.8586, 0.8081], ["H", "2a", 0.1635, 0.2848, 0.347], ["H", "2a", 0.1186, 0.6116, 0.2334], ["H", "2a", 0.1935, 0.5506, 0.8378], ["H", "2a", 0.2906, -0.0026, 0.6828], ["H", "2a", 0.3461, 0.7861, 0.5222], ["H", "2a", 0.4013, 0.9105, 0.2327], ["H", "2a", 0.4074, 0.084, -0.0049], ["H", "2a", 0.4327, 0.6442, 0.1317], ["H", "2a", 0.4686, 0.3136, 0.1112], ["H", "2a", 0.4582, 0.81, 0.0735], ["H", "2a", 0.5104, 0.4967, 0.4709], ["O", "2a", 0.2463, 0.5364, 0.2021], ["O", "2a", 0.349, 0.0179, 0.0445], ["O", "2a", 0.3978, 0.1743, 0.2169], ["O", "2a", 0.4641, 0.1934, 0.9137], ["N", "2a", 0.0807, 0.2276, 0.7017], ["N", "2a", 0.1036, 0.0233, 0.3038], ["N", "2a", 0.1154, 0.6249, 0.5877], ["N", "2a", 0.4021, 0.1761, 0.5969], ["N", "2a", 0.4799, 0.8771, 0.5003]], "relaxed_in": "r²SCAN+rVV10", "starting_structure": "a measured one from the Crystallography Open Database"}, "values": {"mean_charges_e": {"C": 0.73, "H": 0.27, "O": -1.2, "N": -1.32}, "charges_of_unlike_sites_e": {"C1": -0.02, "C2": 1.07, "C3": 0.99, "C4": 0.51, "C5": 0.54, "C6": 0.49, "C7": 0.87, "C8": 1.2, "C9": 0.46, "C10": 1.17, "H1": 0.08, "H2": 0.04, "H3": 0.04, "H4": 0.02, "H5": 0.14, "H6": 0.63, "H7": 0.07, "H8": 0.08, "H9": 0.49, "H10": 0.06, "H11": 0.65, "H12": 0.64, "H13": 0.04, "H14": 0.63, "H15": 0.51, "O1": -1.2, "O2": -1.22, "O3": -1.1, "O4": -1.28, "N1": -1.33, "N2": -1.32, "N3": -1.25, "N4": -1.32, "N5": -1.36}, "mean_basin_volumes_Å3": {"C": 7.1, "H": 4.5, "O": 15.9, "N": 15.0}}, "ground_state": {"method": "r²SCAN+rVV10", "program": "our DFT code", "energy_above_hull_meV_per_atom": 190, "magnetic_order": "none"}, "run_times": {"this_property": ["Our DFT code, r²SCAN+rVV10 single point with Bader charges (68 atoms, 72 k-points): 41 s on 16 vCPUs (AMD EPYC)."]}}